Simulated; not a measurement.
{"formula": "Ti7TaN8", "space_group": "Fm-3m", "property": "surface energy and work function", "of": {"face": "(1 0 0)", "terminations": ["Ti4N4, with Ti3TaN4 at 2.13 Å beneath it as cut", "Ti3TaN4, with Ti4N4 at 2.13 Å beneath it as cut"]}, "method": {"name": "r²SCAN on a slab", "program": "dft", "known_error": "In our r²SCAN tests, work functions were 0.2 eV too low on average and up to 0.7 (37 faces of 16 crystals), and five elements' mean surface energies within 21% of measurement; compounds' are untested."}, "notes": ["The surface stress is rough: in our test on one face of a metal, it went from 0.8 to 1.9 N/m with the mesh and the thickness.", "The slab's two sides differ, so its energy and stress are their means, and any pair of numbers is in the order of the terminations.", "The slab is bare and stoichiometric. A learned potential (PET-OMat) chose its cut and starting positions, from which r²SCAN relaxed it, with its middle held. A reconstruction may have been missed, and no other thickness was tried.", "The values leave out spin–orbit coupling."], "structure": {"cell": {"a": 8.513}, "sites": [["Ti", "4a", 0, 0, 0], ["Ti", "24d", 0, 0.25, 0.25], ["Ta", "4b", 0.5, 0.5, 0.5], ["N", "8c", 0.25, 0.25, 0.25], ["N", "24e", 0.2483, 0, 0]], "relaxed_in": "r²SCAN", "starting_structure": "an ordered model of a disordered alloy, made by putting other elements into a structure from the Materials Project or the Crystallography Open Database and relaxing it with the learned potential PET-OMat", "slab": {"atoms": 48, "thickness_A": 12.8, "surface_cell": {"a": 6.02, "b": 6.02, "gamma": 90.0}}}, "values": {"mean_surface_energy_J_per_m2": 1.5, "work_function_eV": [2.78, 2.75], "mean_tensile_surface_stress_averaged_over_directions_N_per_m": 4.0, "outer_atoms_move_out_from_slab_middle_A": [{"N": 0.04, "Ti": -0.13}, {"Ti": -0.14, "Ta": -0.14, "N": 0.07}]}, "ground_state": {"method": "r²SCAN", "program": "dft", "energy_above_hull_meV_per_atom": 30, "magnetic_order": "none"}, "notes_on_the_results": {"notes": ["The cut breaks 33.1 Ti–Ti (3.01 Å), 19.3 Ti–N (2.11 to 2.13 Å), 11.0 Ti–Ta (3.01 Å) and 2.8 Ta–N (2.14 Å) bonds per nm², for the two new faces together."]}, "run_times": {"this_property": ["The learned potential PET-OMat, first guess at the structure, which DFT may not use (16 atoms): 14 s on 4 vCPUs (AMD EPYC).", "The learned potential PET-OMat, screening and relaxations of candidate slabs, 4 runs: from 28 s (at most 112 atoms, 1 face) to 66 s (at most 112 atoms, 7 faces) on 16 vCPUs (AMD EPYC), summing to 3.3 min.", "r²SCAN relaxation in a fixed cell, 3 runs (cell with vacuum): from 28 s (48 atoms, 36 k-points, 6 steps) to 86 s (48 atoms, 36 k-points, 5 steps) on 16 vCPUs (AMD EPYC), summing to 2.7 min.", "r²SCAN single point, 3 runs (cell with vacuum): from 23 s to 73 s (both of those: 48 atoms, 81 k-points) on 16 vCPUs, summing to 2.5 min.", "r²SCAN single point, 3 runs (16 atoms): from 64 s (1,134 k-points) to 3.6 min (1,386 k-points) on 4 vCPUs, summing to 5.8 min.", "Together these used 2.7 vCPU-hours.", "These runs were for 3 cuts of its faces together."]}}